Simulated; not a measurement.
{"formula": "NaC2O3N2H3", "space_group": "P2_1/m", "property": "band gap", "method": {"name": "HSE06, without phonons or spin–orbit coupling, but for the values that name the coupling", "program": "dft", "known_error": "In our tests on 150 semiconductors to which it gave 1 to 4 eV, HSE06 missed the measured gap by 0.3 eV on average, and was up to about 1 eV too narrow in ionic ones."}, "structure": {"cell": {"a": 4.983, "b": 6.316, "c": 7.29, "beta": 107.07}, "sites": [["Na", "2a", 0, 0, 0], ["C", "2e", 0.2262, 0.25, 0.44], ["C", "2e", 0.4515, 0.25, 0.6116], ["O", "2e", 0.1673, 0.25, 0.809], ["O", "2e", 0.5348, 0.25, 0.2719], ["O", "2e", 0.6276, 0.25, 0.935], ["N", "2e", 0.2541, 0.25, 0.2685], ["N", "2e", 0.4093, 0.25, 0.7826], ["H", "2e", 0.011, 0.25, 0.4447], ["H", "2e", 0.5339, 0.25, 0.1355], ["H", "2e", 0.6684, 0.25, 0.6138]], "relaxed_in": "r²SCAN", "starting_structure": "a measured one from the Crystallography Open Database"}, "values": {"band_gap_eV": 3.15, "gap_type": "direct", "valence_top_at": "Γ", "conduction_bottom_at": "Γ", "least_direct_gap_eV": 3.15, "band_gap_with_spin_orbit_eV": 3.15}, "ground_state": {"method": "r²SCAN", "program": "dft", "energy_above_hull_meV_per_atom": 579, "band_gap_eV": 2.32, "magnetic_order": "none"}, "notes_on_the_results": {"notes": ["Spin–orbit coupling doesn't change the gap in r²SCAN on this structure, and so is taken not to change HSE06's."]}, "run_times": {"this_property": ["HSE06 single point with band energies (22 atoms, 54 k-points, bands at 6 k-points): 20 s on 16 vCPUs (AMD EPYC).", "r²SCAN+SOC single point with band energies (22 atoms, 48 k-points, with a search for the band edges over many further k-points): 12 s on 16 vCPUs (AMD EPYC).", "Together these used 8.5 vCPU-minutes.", "Of these, the runs added for a study of the band edges with spin–orbit coupling (methods run: r²SCAN+SOC) used 3.2 vCPU-minutes.", "A calculation may also rest on runs that weren't added for it."]}}